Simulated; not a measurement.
{"formula": "Cs2WSCl5", "space_group": "I4mm", "property": "band gap", "method": {"name": "HSE06, without phonons or spin–orbit coupling", "program": "dft", "known_error": "In our one test on a magnet of a 4d or 5d metal HSE06's gap was about 2 eV wider than the measured one, and in 44 magnetic insulators of 3d metals it missed by 0.7 eV on average."}, "notes": ["Whether the gap is direct is judged in the zone of the magnetic cell, which is twice as large as the crystal's primitive cell and folds its bands.", "Spin–orbit coupling, which is left out, may change this gap.", "An atomic sphere holds only a third to three quarters of a 4d or 5d ion's spin.", "The remaining notes are on the crystal's structure and ground state.", "The magnetic orders were compared without spin–orbit coupling, which is strong on W, and can change which is lowest.", "r²SCAN+U+rVV10 can choose the wrong magnetic order, or give one to a crystal that really has none.", "A U can give moments to a compound with one d electron that really has none, as it does the metal SrVO₃, and VO₂, whose ions really pair."], "caution": "The crystal's structure or ground state is in some doubt; see the notes after the results.", "values": {"band_gap_eV": 2.04, "gap_type": "direct", "least_direct_gap_eV": 2.04, "band_gap_with_spin_orbit_eV": null, "sizes_of_the_largest_moments_within_atomic_spheres_μB": {"W": 0.58}}, "structure": {"cell": {"a": 7.298, "c": 9.919}, "sites": [["Cs", "4b", 0, 0.5, 0], ["W", "2a", 0, 0, 0.225], ["S", "2a", 0, 0, 0.0078], ["Cl", "2a", 0, 0, 0.4792], ["Cl", "8c", 0.2327, 0.2327, 0.2504]], "relaxed_in": "r²SCAN+U+rVV10 (U = 3 eV on W)", "starting_structure": "a calculated one from the Alexandria database"}, "ground_state": {"method": "r²SCAN+U+rVV10", "program": "dft", "energy_above_hull_meV_per_atom": 39, "band_gap_eV": 1.98, "band_gap_with_spin_orbit_eV": 1.9, "magnetic_order": "antiferromagnetic"}, "notes_on_the_results": {"notes": ["HSE06 with spin–orbit coupling isn't set up here for magnets. The change that the coupling makes in r²SCAN+U+rVV10 would leave a gap of 1.96 eV, but what it does to this partly filled shell there needn't hold in HSE06.", "The remaining notes are on the crystal's structure and ground state.", "The spins lie 7.2 Å or more apart and hardly couple, so they would be paramagnetic at all but the lowest temperatures.", "The gap in r²SCAN+U+rVV10 may be too narrow, but a U on Mo or W can also open a gap in a crystal that is really a metal."]}, "run_times": {"this_property": ["HSE06 single point with band energies (18 atoms, 16 k-points, bands at 3 k-points, spin-polarised): 42 s on 16 vCPUs (AMD EPYC).", "HSE06 single point with band energies (18 atoms, 16 k-points, bands at 3 k-points, spin-polarised): 55 s on 32 vCPUs (Intel Xeon).", "PBEsol+U single point, 2 runs (18 atoms, 4 k-points, spin-polarised): 6 to 9 s each on 4 vCPUs.", "PBEsol+U search for the lowest filling of the orbitals (18 atoms, 4 k-points, spin-polarised, light settings): 25 s on 4 vCPUs (AMD EPYC).", "Together these used 43 vCPU-minutes."]}}